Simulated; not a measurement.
{"formula": "CuInS2", "space_group": "P-4m2", "property": "core-level binding energy in X-ray photoemission", "of": {"line": "In 3d5/2"}, "method": {"name": "HSE06 without the valence electrons' spin–orbit coupling, with a core electron taken out of one atom in a supercell of 32 atoms, and the valence electrons relaxed (ΔSCF)", "program": "dft", "known_error": "In our tests without moments, this calculation in HSE06 put 15 measured lines of elements past Ti too low by 0.4 to 2.8 eV, so only differences between one element's crystals should be set against measurements."}, "notes": ["The hole leaves the supercell charged. The DFT code adds 0.26 eV for its periodic images, with the electrons' permittivity of 8.8 to 9.6 that it gives in r²SCAN.", "Counted from the valence band's top, an energy tells as much of that top as of the atom's charge, and a spectrum that is counted from the Fermi level would lie higher.", "The energies are the calculation's own, with no measured line to set their scale. In the supercell, the DFT code's search for a lower state of the electrons was off. Satellites, vibrations and surfaces are left out.", "The remaining notes are on the crystal's structure and ground state.", "r²SCAN puts Cu's and Ag's filled d levels too high, so such a compound's gap is typically 0.6 to 1.1 eV too narrow, and can close."], "values": {"binding_energy_from_the_valence_band_top_eV": 441.86, "counted_from": "the valence band's top"}, "structure": {"cell": {"a": 3.932, "c": 5.49}, "sites": [["Cu", "1a", 0, 0, 0], ["In", "1c", 0.5, 0.5, 0.5], ["S", "2g", 0, 0.5, 0.2222]], "relaxed_in": "r²SCAN", "starting_structure": "a calculated one from the Open Quantum Materials Database"}, "ground_state": {"method": "r²SCAN", "program": "dft", "energy_above_hull_meV_per_atom": 0, "magnetic_order": "none"}, "notes_on_the_results": {"notes": ["The same calculation in plain r²SCAN gives 444.75 eV. Part of that difference is the core's own, and alike in all of the element's crystals."]}, "run_times": {"this_property": ["HSE06 single point (4 atoms, 128 k-points): 15 s on 16 vCPUs (AMD EPYC).", "r²SCAN DFPT permittivity and Born charges with their ground state (4 atoms, 392 k-points, 4,046-point k-mesh for the density and further k-points of its own for the field's response): 40 s on 4 vCPUs (AMD EPYC).", "pydefect, image-charge correction: 2 s on 4 vCPUs (AMD EPYC).", "HSE06 ΔSCF core-level binding energy from a ground state and a spin-polarised core-hole run (32 atoms, 16 k-points): 12 min on 16 vCPUs (AMD EPYC).", "r²SCAN single point (4 atoms, 128 k-points): 4 s on 4 vCPUs (AMD EPYC).", "r²SCAN ΔSCF core-level binding energy from a ground state and a spin-polarised core-hole run (32 atoms, 16 k-points): 33 s on 16 vCPUs (AMD EPYC).", "Together these used 3.3 vCPU-hours."]}}